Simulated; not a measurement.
{"formula": "Mn3Pd4Sn", "space_group": "I4/mmm", "property": "magnetic moments under pressure", "method": {"name": "r²SCAN, from cells of slightly less and more volume with the shape and atoms relaxed, at 0 K", "program": "dft", "known_error": "In our tests of r²SCAN on three strongly magnetic metals, the net moment's fall with pressure was within 12% of the measured one in two of them, but three times too small in YFe₂, and in 29 crystals whose d ln m/d ln V was 1 or more, another meta-GGA found no magnetic order in half, and typically differed by a factor of two in the rest."}, "notes": ["r²SCAN can give V, Cr or Mn moments that are too large, or that the real metal lacks, and may then make it far too soft. In one test, on ten metals in which a third or more of the atoms were of those elements and had at least 1 μB, three bulk moduli were 24 to 43% below the measured ones, and the rest within 18%.", "The values leave out spin–orbit coupling.", "The remaining notes are on the crystal's structure and ground state.", "r²SCAN can give a metal moments that are too large, or that the real one lacks, and can choose the wrong order.", "r²SCAN's large moments on Mn made several metals' volumes over 5% too large in our tests."], "caution": "The crystal's structure or ground state is in some doubt; see the notes after the results.", "structure": {"cell": {"a": 4.136, "c": 14.559}, "sites": [["Mn", "2a", 0, 0, 0], ["Mn", "4e", 0, 0, 0.2499], ["Pd", "8g", 0, 0.5, 0.1286], ["Sn", "2b", 0, 0, 0.5]], "relaxed_in": "r²SCAN", "starting_structure": "a calculated one from the Alexandria database"}, "values": {"log_moment_slope_with_log_volume": 0.35, "hydrostatic_bulk_modulus_GPa": 137}, "ground_state": {"method": "r²SCAN", "program": "dft", "energy_above_hull_meV_per_atom": 33, "magnetic_order": "ferrimagnetic", "kind_of_order_is_decided_in_this_method": false}, "notes_on_the_results": {"notes": ["With 2% less and more volume (steps of 0.02 in ln V), and the shape and atoms relaxed, in the same magnetic order, the pressure changes by +2.88 and −2.60 GPa, which is a bulk modulus of 137 GPa. Each 1% of volume changes a by 0.41% and c by 0.18%.", "The integral of the spin density's size, which is 1.71 μB per atom, changes by −0.71% when squeezed and by +0.68% when stretched, so d ln m/d ln V is 0.35. The net moment changes by −0.013 and +0.012 μB per formula unit.", "The remaining notes are on the crystal's structure and ground state.", "The crystal's relaxation moved far from the starting structure.", "The magnetic order is undecided, since the lowest states are too close to rank with confidence.", "In its magnetic order, a distortion shifts atoms by up to 0.03 Å, which is averaged out in the structure that is given."]}, "run_times": {"this_property": ["r²SCAN relaxation in a fixed cell, 7 runs (8 atoms, 800 k-points, spin-polarised): from 16 s to 63 s (both of those: 2 steps) on 16 vCPUs, summing to 4.2 min."]}}